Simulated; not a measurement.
{"formula": "Sr2PbPuO6", "space_group": "P2_1/c", "property": "magnetic ground state among collinear orders", "method": {"name": "r²SCAN+U (U = 1 eV on Pu)", "program": "dft", "known_error": "Our tests don't give its error for the magnetic order of a compound of Np or Pu, and it can choose the wrong order, or give one to a crystal that really has none."}, "notes": ["The moments are spins alone, and a site's is that within a sphere whose radius is about 0.4 of its atom's shortest bond.", "A label such as O1 counts that element's sites, in the structure's order.", "The values with spin–orbit coupling rest on a further run, with no atom moved and the spins started along c. All the others leave it out. A small change in an actinide's spin doesn't show that the coupling matters little.", "The moments on plutonium are the spins alone, without the orbital moment, which opposes the spin and is usually as large or larger. The real moments on plutonium, and their order, may be quite different, or they may vanish.", "With spin–orbit coupling a gap in r²SCAN+U is usually too narrow, so it needn't be nearer the real one than the gap without."], "caution": "Some of these results are doubtful; see the notes after them.", "values": {"magnetic_order": "antiferromagnetic", "kind_of_order_is_decided_in_this_method": true, "net_moment_μB_per_formula_unit": 0.0, "site_moments_μB": {"Pu": [2.24, -2.24], "O1": [0.1, -0.1], "O2": [0.08, -0.08], "O3": [0.07, -0.07]}, "with_spin_orbit": {"sizes_of_spin_moments_μB": {"Pu": 2.05}}, "without_it_on_the_same_k_points": {"sizes_of_spin_moments_μB": {"Pu": 2.24}}, "list_of_orders": [{"order": "the ground state's order (spins opposed in all of the Pu–Pu pairs at 5.99 Å, all at 6.08 Å, none at 6.11 Å and none at 6.25 Å)", "energy_meV_per_magnetic_atom": -16.0}, {"order": "spins opposed in all of the Pu–Pu pairs at 5.99 Å, half at 6.08 Å, half at 6.11 Å and none at 6.25 Å", "energy_meV_per_magnetic_atom": -12.6}, {"order": "spins opposed in all of the Pu–Pu pairs at 5.99 Å, none at 6.08 Å, all at 6.11 Å and none at 6.25 Å", "energy_meV_per_magnetic_atom": -12.0}, {"order": "spins opposed in none of the Pu–Pu pairs at 5.99 Å, half at 6.08 Å, half at 6.11 Å and all at 6.25 Å", "energy_meV_per_magnetic_atom": -9.8}, {"order": "parallel spins", "energy_meV_per_magnetic_atom": 0}]}, "structure": {"cell": {"a": 5.99, "b": 6.247, "c": 10.429, "beta": 124.73}, "sites": [["Sr", "4e", 0.2306, 0.0534, 0.7448], ["Pb", "2a", 0, 0, 0], ["Pu", "2d", 0.5, 0, 0.5], ["O", "4e", 0.1702, 0.1739, 0.4526], ["O", "4e", 0.2514, 0.7263, 0.4256], ["O", "4e", 0.3919, 0.06, 0.2745]], "relaxed_in": "r²SCAN+U (U = 1 eV on Pu)", "starting_structure": "a calculated one from the Alexandria database"}, "ground_state": {"method": "r²SCAN+U", "program": "dft", "energy_above_hull_meV_per_atom": 79}, "notes_on_the_results": {"notes": ["By their coarse meshes of k-points, the list's energies can be several meV off.", "Spins are opposed in all of the Pu–Pu pairs at 5.99 Å and in all at 6.08 Å. The spins form alternating (1 0 −2) layers, 4.9 Å apart.", "This is the lowest state found from nine collinear starts. The list's distances and energies, per Pu, are from rougher runs with fewer k-points, on the structure relaxed from parallel spins. With the two compared states relaxed and with the full k-points, this state lies 16.9 meV per Pu below parallel spins. The list leaves out further states, from −6.2 up.", "The electrons with a U may settle in several states, and this is the lowest that a search found in this cell.", "The ground state's band edges weren't searched for again with spin–orbit coupling, so its gap with that may be too wide."]}}